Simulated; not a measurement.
{"formula": "CuCd2F6", "space_group": "P4_2/mnm", "property": "Bader charges", "method": {"name": "r²SCAN+U (U = 3 eV on Cu), with Bader's analysis of the density", "program": "our DFT code", "known_error": "In our tests on over 100 crystals, our DFT code's and VASP's mean charges of an element differed by 0.01 e in the median, and by about 0.3 e at most, in perchlorates, where our DFT code's match a calculation with all the electrons."}, "notes": ["A Bader charge is not an oxidation state: in a salt it's usually smaller, and in an alloy it also counts how the atoms share the space.", "Our own script averages the atoms' charges, and gives any maximum of the density on a bond between two like atoms of a non-metal or metalloid to those atoms.", "The remaining notes are on the crystal's structure and ground state.", "In our tests on five chlorides and bromides, the gap in r²SCAN with a U was up to 1.5 eV too narrow. We have tested no fluoride, whose gap may be several eV too narrow.", "r²SCAN+U can choose the wrong magnetic order, or give one to a crystal that really has none."], "values": {"mean_charges_e": {"Cu": 1.48, "Cd": 1.52, "F": -0.75}, "mean_basin_volumes_Å3": {"Cu": 9.0, "Cd": 14.5, "F": 14.3}}, "structure": {"cell": {"a": 4.907, "c": 10.287}, "sites": [["Cu", "2a", 0, 0, 0], ["Cd", "4e", 0, 0, 0.3347], ["F", "4f", 0.2777, 0.2777, 0], ["F", "8j", 0.3111, 0.3111, 0.3425]], "relaxed_in": "r²SCAN+U (U = 3 eV on Cu)", "starting_structure": "a calculated one from the Alexandria database"}, "ground_state": {"method": "r²SCAN+U", "program": "our DFT code", "energy_above_hull_meV_per_atom": 57, "magnetic_order": "antiferromagnetic"}, "run_times": {"this_property": ["Our DFT code, r²SCAN+U single point with Bader charges (36 atoms, 96 k-points, spin-polarised): 2.2 min on 16 vCPUs (Intel Xeon)."]}}